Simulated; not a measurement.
{"material": "amorphous Hf₄₈Nb₂₂La₂₀Ti₁₀ oxide", "nominal_atomic_percent": {"Hf": 15.95, "La": 6.64, "Nb": 7.31, "O": 66.78, "Ti": 3.32}, "how_its_cells_were_made": "The learned potential PET-MAD-S 1.6 cooled 6 melts of about 100 atoms (starting temperature 3900 to 4500 K) at 87 to 99 K/ps, with its pressure corrected to DFT's, to 45% of their starting temperature, and then to 300 K in a few ps. VASP, in r²SCAN+rVV10 without spin, then relaxed each glass's atoms and volume at 0 K. Springs kept the hot anions from pairing. So fast a quench leaves more disorder than a real glass has, and the composition may really crystallise or unmix.", "cell": "Number 6 of 6. One cell's values scatter about the glass's.", "atoms_in_the_cell": {"Hf": 16, "La": 7, "Nb": 7, "O": 68, "Ti": 4}, "structure": {"method": "A learned potential's quench, last relaxed in r²SCAN+rVV10 by our DFT code.", "cubic_cell_side_angstrom": 11.02, "positions_angstrom": {"Hf": [[7.95, 5.64, 7.13], [7.86, 1.1, 1.97], [10.99, 2.54, 1.68], [2.69, 4.94, 0.33], [3.98, 7.63, 2.41], [8.05, 9.16, 9.92], [8.24, 6.15, 10.56], [6.22, 8.75, 7.25], [6.61, 0.53, 4.94], [7.07, 2.55, 7.81], [0.1, 6.66, 9.13], [3.25, 10.09, 4.99], [9.64, 6.03, 2.87], [6.99, 8.79, 2.12], [9.46, 0.24, 7.68], [1.06, 8.74, 2.79]], "La": [[2.98, 7.11, 6.53], [3.44, 8.84, 10.23], [1.95, 4.54, 3.77], [3.46, 1.5, 2.18], [9.11, 8.51, 5.34], [9.13, 3.1, 4.89], [2.18, 1.47, 9.59]], "Nb": [[3.72, 2.25, 5.75], [1.21, 9.85, 7.92], [6.09, 5.97, 4.45], [5.24, 5.94, 9.07], [10.84, 10.7, 0.19], [0.39, 0.61, 4.32], [5.75, 0.3, 10.65]], "O": [[7.37, 10.48, 3.17], [8.83, 1.92, 8.83], [10.67, 9.41, 1.45], [5.79, 0.97, 1.42], [4.1, 6.35, 10.52], [4.66, 0.42, 4.4], [6.32, 5.11, 2.8], [10.42, 9.58, 7.08], [8.77, 5.47, 1.21], [6.49, 4.5, 8.17], [9.55, 10.46, 9.76], [0.38, 0.56, 8.35], [7.48, 7.84, 0.38], [7.95, 1.2, 6.48], [2.02, 10.62, 3.35], [5.59, 1.98, 6.33], [5.81, 7.72, 3.44], [7.12, 6.95, 8.71], [5.1, 8.86, 1.25], [1.2, 9.96, 10.13], [8.8, 3.79, 7.19], [8.47, 7.72, 3.1], [9.75, 6.71, 7.25], [2.81, 3.97, 6.0], [4.57, 9.1, 6.17], [10.78, 3.05, 10.69], [1.17, 0.94, 0.85], [0.35, 6.89, 2.7], [6.89, 7.16, 6.08], [4.53, 3.53, 0.96], [7.36, 1.96, 3.77], [9.32, 5.86, 4.92], [2.79, 3.79, 9.71], [3.93, 5.28, 7.93], [0.21, 4.02, 5.46], [1.16, 5.61, 7.65], [0.68, 3.16, 8.2], [1.83, 9.29, 6.18], [3.28, 2.34, 7.69], [2.45, 8.5, 1.36], [7.08, 9.75, 5.65], [3.25, 5.84, 2.11], [10.33, 4.07, 2.87], [4.72, 7.65, 8.31], [7.96, 9.67, 7.94], [3.89, 0.22, 10.84], [1.8, 3.56, 1.47], [7.47, 2.91, 1.16], [9.57, 5.12, 9.34], [1.16, 6.02, 10.63], [7.0, 4.67, 5.49], [9.57, 7.71, 9.92], [1.14, 6.53, 5.16], [6.16, 1.61, 9.4], [5.94, 9.71, 9.51], [7.47, 10.45, 0.47], [6.43, 5.2, 10.66], [1.25, 2.09, 3.39], [1.55, 8.02, 8.56], [2.92, 10.51, 8.29], [9.6, 1.09, 0.86], [2.93, 8.3, 3.96], [10.49, 1.05, 5.87], [3.8, 2.93, 3.98], [9.94, 1.3, 3.25], [4.33, 5.9, 4.82], [10.79, 9.76, 4.15], [2.35, 0.9, 5.57]], "Ti": [[2.36, 4.0, 7.88], [10.97, 5.63, 6.1], [10.12, 3.3, 9.08], [6.18, 4.13, 1.19]]}}, "density": {"method": "The volume that VASP's r²SCAN+rVV10 gave after the learned potential's quench.", "known_error": "It was 4% from the measured density (root mean square) in 45 oxide glasses and dense films.", "g_per_cm3": 7.14}, "thermal_conductivity": {"method": "Calculated by the harmonic theory of Allen and Feldman, in r²SCAN+rVV10 without spin, by our plane-wave PAW DFT code. That relaxed the cell's atoms again at its volume, to 0.003 eV/Å, and found its force constants by perturbation theory, at 500 eV and Γ. They were interpolated to 4×4×4 wavevectors, with the long-ranged forces of the Born charges. A mode's diffusivity sums its couplings to the others by the heat flux, and we gave that sum's delta function a Gaussian's standard deviation of 1.1 meV, which is four spacings of the lower half of the modes. The modes have Bose–Einstein statistics, and the structure is frozen at every temperature. Anharmonicity, the long free paths of sound waves, any electrons' heat and a film's interfaces are left out.", "known_error": "It usually reads low, and it failed its check on films. For about 55 bulk oxide glasses at room temperature, it gave a median 0.8 of the measured value, and 0.65 to 1.1 for eight in ten. About a quarter of those were measured as diffusivities, which we multiplied by our own heat capacities. For 19 oxide and nitride films the median was 0.8 too, but that range was 0.5 to 1.6, and it predicted the changes between one laboratory's films no better than assuming none. In–Zn and In–Ga–Zn oxides read 0.45 to 0.75, and no oxide of Hf or Zr could be checked. Other temperatures are nearly unchecked, and the cold values can be much lower still, as Si₃N₄'s was at 100 K.", "at_300_k_w_per_m_k": 0.802, "along_x_y_and_z_at_300_k_w_per_m_k": [0.806, 0.759, 0.842], "by_temperature_w_per_m_k": {"100 K": 0.406, "150 K": 0.554, "200 K": 0.665, "250 K": 0.745, "300 K": 0.802, "400 K": 0.875, "500 K": 0.917, "600 K": 0.941}}, "dielectric_response": {"method": "Perturbation theory in r²SCAN+rVV10 by our DFT code, on a shifted 2×2×2 mesh, with the ions' part from the harmonic modes at Γ. One soft mode can dominate that part in a cell.", "known_error": "These weren't themselves checked against measurements. In 356 oxide cells both constants were a median 2% above those of a method in VASP, whose static constant erred by about 25% against measured oxides. That one was 1.6 to 1.8 times too high for five of nine films with much La or Zr, and only 0.4 to 0.6 of the four highest measured constants, those of Nb₂O₅, SrTa₂O₆, LaLuO₃ and a bismuth borate.", "electronic_dielectric_constant": 4.52, "static_dielectric_constant": 19.0, "mean_born_charges_e": {"Hf": 5.15, "La": 4.38, "Nb": 5.55, "O": -2.5, "Ti": 4.59}}, "run_times": ["r²SCAN+rVV10 relaxation, perturbation theory with a field and Allen–Feldman sums in our DFT code (102 atoms): 735 s on 16 vCPUs (AMD EPYC)."]}